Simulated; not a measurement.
{"formula": "W18O49", "space_group": "P2/m", "property": "relaxed structure and ground state", "method": {"name": "LDA", "program": "dft", "in_general": "The crystal is relaxed with density functional theory in a plane-wave PAW code, using LDA, the local density approximation, with spin. DFT starts from a learned potential's guess (PET-MAD or PET-OMat) where that lies near the starting structure, and from the starting structure too where the guess goes far. A few collinear magnetic orders are tried wherever a moment survives, and the relaxation keeps the starting symmetry unless such an order lowers it. All this is at 0 K, for perfectly ordered crystals, without zero-point energy, spin–orbit coupling, a Hubbard U or long-range dispersion forces.", "caveats": ["Its PAW files were made for PBE, and in tests two programs' LDA formation energies typically differed by 0.01 eV per atom, and by 0.02 in oxides.", "This is the oxide that is also written WO₂.₇₂."]}, "values": {"volume_Å3_per_atom": 12.9, "density_g_per_cm3": 7.86, "formation_energy_eV_per_atom": -2.486, "band_gap_eV": 0.0, "magnetic_order": "none"}, "structure": {"cell": {"a": 13.945, "b": 3.765, "c": 17.585, "beta": 110.57}, "sites": [["W", "2m", 0.0249, 0, 0.7766], ["W", "2m", 0.071, 0, 0.5728], ["W", "2m", 0.1253, 0, 0.0861], ["W", "2m", 0.1992, 0, 0.4139], ["W", "2m", 0.2459, 0, 0.7556], ["W", "2m", 0.2851, 0, 0.9523], ["W", "2m", 0.3529, 0, 0.2793], ["W", "2m", 0.3679, 0, 0.6276], ["W", "2m", 0.4941, 0, 0.8578], ["O", "1a", 0, 0, 0], ["O", "2m", 0.0359, 0, 0.149], ["O", "2m", 0.0834, 0, 0.4626], ["O", "2m", 0.0905, 0, 0.3124], ["O", "2m", 0.0972, 0, 0.6935], ["O", "2m", 0.1759, 0, 0.8406], ["O", "2m", 0.2061, 0, 0.0152], ["O", "2m", 0.2343, 0, 0.1871], ["O", "2m", 0.2247, 0, 0.636], ["O", "2m", 0.2896, 0, 0.3578], ["O", "2m", 0.3031, 0, 0.5176], ["O", "2m", 0.355, 0, 0.8683], ["O", "2m", 0.3826, 0, 0.7449], ["O", "2m", 0.4182, 0, 0.1951], ["O", "2m", 0.4127, 0, 0.0352], ["O", "2m", 0.4947, 0, 0.3524], ["O", "2n", 0.0335, 0.5, 0.778], ["O", "2n", 0.0733, 0.5, 0.5754], ["O", "2n", 0.1279, 0.5, 0.0859], ["O", "2n", 0.1956, 0.5, 0.4167], ["O", "2n", 0.2461, 0.5, 0.7567], ["O", "2n", 0.2848, 0.5, 0.948], ["O", "2n", 0.3565, 0.5, 0.2809], ["O", "2n", 0.3655, 0.5, 0.6301], ["O", "2n", 0.4874, 0.5, 0.8602]], "relaxed_in": "LDA", "starting_structure": "a calculated one from the Materials Project", "before_relaxation": {"space_group": "P2/m", "cell": {"a": 14.199, "b": 3.859, "c": 18.287, "beta": 109.71}, "sites": [["W", "2m", 0.0254, 0, 0.7766], ["W", "2m", 0.083, 0, 0.5834], ["W", "2m", 0.1252, 0, 0.0849], ["W", "2m", 0.1921, 0, 0.4176], ["W", "2m", 0.2537, 0, 0.7605], ["W", "2m", 0.2865, 0, 0.9506], ["W", "2m", 0.3449, 0, 0.2797], ["W", "2m", 0.3725, 0, 0.6277], ["W", "2m", 0.4998, 0, 0.8568], ["O", "1a", 0, 0, 0], ["O", "2m", 0.0289, 0, 0.146], ["O", "2m", 0.0738, 0, 0.4687], ["O", "2m", 0.0862, 0, 0.312], ["O", "2m", 0.105, 0, 0.6998], ["O", "2m", 0.1756, 0, 0.8413], ["O", "2m", 0.2067, 0, 0.0231], ["O", "2m", 0.2267, 0, 0.1898], ["O", "2m", 0.2336, 0, 0.6398], ["O", "2m", 0.2896, 0, 0.3589], ["O", "2m", 0.3081, 0, 0.5215], ["O", "2m", 0.3619, 0, 0.8711], ["O", "2m", 0.3891, 0, 0.7455], ["O", "2m", 0.4115, 0, 0.1961], ["O", "2m", 0.4145, 0, 0.0414], ["O", "2m", 0.4882, 0, 0.3512], ["O", "2n", 0.0338, 0.5, 0.7772], ["O", "2n", 0.0812, 0.5, 0.5835], ["O", "2n", 0.1251, 0.5, 0.0878], ["O", "2n", 0.1899, 0.5, 0.4208], ["O", "2n", 0.2527, 0.5, 0.7606], ["O", "2n", 0.2853, 0.5, 0.9495], ["O", "2n", 0.3498, 0.5, 0.2793], ["O", "2n", 0.3721, 0.5, 0.6322], ["O", "2n", 0.4906, 0.5, 0.8563]]}}, "measured": ["Measured at an unlisted temperature: a = 14.028 Å, b = 3.783 Å, c = 17.704 Å and β = 110.59° (Lamire et al., Revue de Chimie Minerale 24, 369, 1987; COD 1001678). The relaxed volume is 1.7% smaller. In the measured cell, the relaxed fractional coordinates put every atom within 0.06 Å of its measured place."], "notes_on_the_results": {"notes": ["Relaxed W₁₈O₄₉: space group P2/m, 67 atoms in the primitive cell, 12.90 Å³ per atom, 7.86 g/cm³", "Neighbours: W1, W3, W4, W6, W7, W8 and W9 have 6 O at 1.78 to 2.08 Å [WO₆ octahedron, uneven bonds, angles 70 to 107°]. W2 has 6 O at 1.88 to 2.04 Å and 1 W at 2.63 Å [WO₆ octahedron, angles 70 to 98°]. W5 has 7 O at 1.88 to 2.05 Å [WO₇ pentagonal bipyramid]. O1, O2, O4, O7, O8, O10, O11, O15, O17, O18, O19, O20, O21, O22, O23, O24 and O25 have 2 W at 1.79 to 1.95 Å (157 to 180° apart). O3, O5, O6, O9 and O12 have 3 W at 1.98 to 2.08 Å. O13 has 3 W (1 at 1.98, 1 at 2.00 and 1 at 2.05 Å). O14 has 2 W at 1.78 and 1.99 Å (165° apart). O16 has 2 W at 1.82 and 1.94 Å (152° apart).", "DFT ends in this structure both from the starting structure and from a learned potential's guess.", "Formation energy: −2.486 eV per atom, from bcc W (space group Im-3m) and O₂ molecules.", "Magnetism: no moments. No lower state came from starting with parallel or opposed spins.", "Band gap (LDA): none, so it is a metal. Its Fermi level lies about 1.0 eV above a gap of about 0.8 eV, with 10 electrons between them for every 67 atoms. The density of states at the Fermi level, averaged over about 0.1 eV, is 0.18 per eV per atom."]}, "run_times": {"this_calculation": ["The learned potential PET-MAD, first guess at the structure, which DFT may not use (67 atoms): 29 s on 4 vCPUs (Intel Xeon).", "LDA single point, 27 runs: from 10 s (67 atoms, 24 k-points, light settings) to 3.2 min (67 atoms, 24 k-points, spin-polarised, light settings) on 16 vCPUs, summing to 18 min.", "LDA relaxation, 2 runs (67 atoms): 26 s (21 k-points, 8 steps) and 66 s (54 k-points, 7 steps) on 16 vCPUs (AMD EPYC).", "LDA single point with band energies (67 atoms, 64 k-points, bands at 94 k-points): 83 s on 16 vCPUs (AMD EPYC).", "Together these used 5.5 vCPU-hours."]}}